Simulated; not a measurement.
{"formula": "SrPb2MnBr8", "space_group": "P2/m", "property": "effective masses", "method": {"name": "r²SCAN+U+rVV10 without spin–orbit coupling or phonons, as the bare bands' conductivity masses, averaged over each edge's carriers at 300 K", "program": "The DFT code and BoltzTraP2 26.3.1", "known_error": "We have no test on magnets, whose masses depend strongly on the functional and the U."}, "notes": ["A carrier's mass is the harmonic mean over directions.", "The distance to the next band is the least at one k-point, among the states within 0.1 eV of the edge.", "Spin–orbit coupling on its heavy atoms can change the masses markedly.", "The moments are held in their order, which a real crystal may have lost at 300 K. Another order, even of nearly the same energy, can halve or double a heavy mass.", "These masses can depend strongly on the U, and with the same U two codes differed by a quarter in one of our tests. Real carriers in such a crystal may hop as small polarons, which are left out.", "The remaining notes are on the crystal's structure and ground state.", "In our tests on five chlorides and bromides, the gap in r²SCAN with a U was up to 1.5 eV too narrow.", "With spin–orbit coupling a gap in r²SCAN+U+rVV10 is usually too narrow, so it needn't be nearer the real one than the gap without.", "r²SCAN+U+rVV10 can choose the wrong magnetic order, or give one to a crystal that really has none."], "values": {"electron_mass_mₑ": 1.2, "electron_masses_by_direction_mₑ": {"at 6° from the normal to the ab plane": 0.85, "along b": 1.4, "at 6° from a": 1.8}, "electron_density_of_states_mass_mₑ": 2.9, "effective_density_of_conduction_states_at_300_K_per_cm3": 1.2e+20, "distance_to_the_next_conduction_band_of_its_spin_eV": 0.04, "hole_mass_mₑ": 1.2, "hole_masses_by_direction_mₑ": {"at 14° from [101]": 0.56, "at 17° from [10−1]": 1.7, "along b": 6.1}, "hole_density_of_states_mass_mₑ": 1.7, "effective_density_of_valence_states_at_300_K_per_cm3": 5.6e+19, "distance_to_the_next_valence_band_of_its_spin_eV": 0.12}, "structure": {"cell": {"a": 6.622, "b": 8.728, "c": 6.983, "beta": 90.39}, "sites": [["Sr", "1a", 0, 0, 0], ["Pb", "2l", 0.5, 0.2636, 0.5], ["Mn", "1b", 0, 0.5, 0], ["Br", "2m", 0.2504, 0, 0.6419], ["Br", "2n", 0.2228, 0.5, 0.6731], ["Br", "4o", 0.2397, 0.2761, 0.1417]], "relaxed_in": "r²SCAN+U+rVV10 (U = 1.7 eV on Mn)", "starting_structure": "a calculated one from the Alexandria database"}, "ground_state": {"method": "r²SCAN+U+rVV10", "program": "dft", "energy_above_hull_meV_per_atom": 59, "magnetic_order": "antiferromagnetic"}, "notes_on_the_results": {"notes": ["The magnetic cell is twice as large as the crystal's primitive cell. That folds the bands, so the next band can be the same one, brought from another wavevector."]}, "run_times": {"this_property": ["r²SCAN+U+rVV10 single point with band energies, 6 runs (24 atoms, 54 k-points, spin-polarised): from 34 s (bands at 31 k-points) to 4.2 min (bands at 320 k-points) on 16 vCPUs (Intel Xeon), summing to 14 min.", "BoltzTraP2, band interpolation and Boltzmann transport (24 atoms, 16 bands, 460 irreducible k-points): 20 s on 4 vCPUs (AMD EPYC).", "Together these used 3.8 vCPU-hours."]}}